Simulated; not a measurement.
{"formula": "NiCl2", "space_group": "R-3m", "property": "the electronic and static permittivities, Born charges and optical vibrations at Γ", "method": {"name": "the dielectric response, starting from the crystal as relaxed in LDA", "program": "our DFT code", "run_in": "LDA", "as_run": ["Our DFT code calculated the response to a field and the vibrations at Γ by perturbation theory in LDA, for the relaxed crystal, in its magnetic order."], "by_quantity": ["birefringence: LDA, of the electrons alone, at long wavelengths; in size", "refractive index: LDA, of the electrons alone, at long wavelengths"], "in_general": "Perturbation theory gives the electronic permittivity and, except in most magnets, the Born charges. Where it can't take the ground state's functional, another stands in. Harmonic vibrations give the ions' part. Against measurements, r²SCAN's electronic permittivity was typically 5% off (HSE06's 2%), at worst 31% high or 66% low, and the top frequency 3%. Across 120 crystals, r²SCAN's static permittivity was typically 4% off below 20, and 21% above. Our DFT code gives the electrons' response and force constants. A repeat uses VASP. Our own scripts take slopes where runs give only forces or Berry phases, impose symmetry and sum rules, find the modes, and apply Gonze and Lee's formulas.", "caveats": ["In our tests r²SCAN's ε∞ was 7% above measurement in GaAs, but 29% in Cu₂O, whose band edge has d states."]}, "notes": ["Our DFT code calculated the response to a field and the vibrations at Γ by perturbation theory in LDA, for the relaxed crystal, in its magnetic order."], "caution": "Some of these results are doubtful; see the notes after them.", "structure": {"cell": {"a": 3.371, "c": 16.302}, "sites": [["Ni", "3a", 0, 0, 0], ["Cl", "6c", 0, 0, 0.2556]], "relaxed_in": "LDA", "starting_structure": "a measured one from the Crystallography Open Database"}, "values": {"electronic_permittivity": 7.68, "static_permittivity": 8.8, "refractive_index": 2.771, "birefringence": 0.32, "lowest_optical_vibration_at_Γ_in_cm⁻¹": 182, "highest_vibration_at_Γ_without_the_longitudinal_shift_in_cm⁻¹": 278, "highest_vibration_at_Γ_with_the_longitudinal_shift_in_cm⁻¹": 278}, "notes_on_the_results": {"notes": ["Electronic permittivity ε∞, with the ions held: 8.26 in the plane of a and b and 6.52 along c, with a mean of 7.68. Well below the gap and above the vibrations, the mean gives a refractive index of 2.771, and the birefringence is 0.320, with the lower index for a field along c. In LDA, whose gaps are usually too narrow, the least direct gap is only 0.88 eV, so the index and the figures that follow from it may be too large. In our tests r²SCAN's ε∞ was 7% above measurement in GaAs, but 29% in Cu₂O, whose band edge has d states.", "Born charges in e, as means over directions: Ni +1.47 (principal values +0.80, +1.80 and +1.80), Cl −0.73 (principal values −0.90, −0.90 and −0.40).", "Static permittivity, with the ions free and the cell held: 9.87 in the plane of a and b and 6.81 along c, with a mean of 8.85. Of the 1.17 that the ions add to the mean, 1.07 comes from the vibration at 241 cm⁻¹ (kinetic energy 55% Ni and 45% Cl) and 0.09 from that at 255 cm⁻¹ (55% Ni and 45% Cl). The polar vibrations' mean frequency, weighted by what each adds and taken over inverse squares, is 242 cm⁻¹.", "Optical vibrations at Γ, without the longitudinal shift, in cm⁻¹: 182 (×2), 241* (×2), 255*, 278. Those marked * are infrared-active. The lowest one's kinetic energy is 100% Cl, and the highest one's 100% Cl. With the field that a long polar wave brings, the polar vibrations reach 263 cm⁻¹ at most, so the highest frequency is still the 278 of one that isn't polar."], "on_the_method": {"caveats": ["In LDA, whose gaps are usually too narrow, the least direct gap is only 0.88 eV, so the index and the figures that follow from it may be too large."]}}, "run_times": {"this_calculation": ["Our DFT code, LDA DFPT Γ-point phonons, permittivity and Born charges with their ground state (6 atoms, 256 k-points, 1,024-point k-mesh for the field's response in a reduced basis, spin-polarised): 3.1 min on 16 vCPUs (AMD EPYC)."]}}